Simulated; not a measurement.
{"formula": "NaBa4Sb3O12", "space_group": "Im-3m", "property": "spin–orbit splittings at the band edges", "method": {"name": "r²SCAN with spin–orbit coupling", "program": "dft", "known_error": "In our tests on 11 semiconductors with no atom heavier than tellurium, r²SCAN's split-off energies were typically 5% under the measured ones (in Carrier and Wei, arXiv:cond-mat/0403409), while its gaps are usually too narrow, and its spin splittings have had only one test against measurement (Sakano et al., arXiv:1205.3005)."}, "notes": ["The bands, and so the gap, were made self-consistent with spin–orbit coupling, with no atom moved.", "The crystal has an inversion, which with time reversal keeps every level twofold, so no band's spins are split.", "The remaining notes are on the crystal's structure and ground state.", "The gap in r²SCAN is typically 20 to 30% too narrow, by our tests."], "values": {"r²SCAN_gap_without_the_coupling_eV": 2.56, "r²SCAN_gap_with_the_coupling_eV": 2.56, "valence_top_at": "H", "conduction_bottom_at": "Γ", "valence_split_off_energy_eV": 0.019, "valence_spin_splitting_meV": 0, "valence_spin_splitting_coefficient_α_eV_Å": 0, "conduction_spin_splitting_meV": 0, "conduction_spin_splitting_coefficient_α_eV_Å": 0}, "structure": {"cell": {"a": 8.3}, "sites": [["Na", "2a", 0, 0, 0], ["Ba", "8c", 0.25, 0.25, 0.25], ["Sb", "6b", 0, 0.5, 0.5], ["O", "12d", 0.25, 0, 0.5], ["O", "12e", 0.2724, 0, 0]], "relaxed_in": "r²SCAN", "starting_structure": "a measured one from the Crystallography Open Database"}, "ground_state": {"method": "r²SCAN", "program": "dft", "energy_above_hull_meV_per_atom": 0, "magnetic_order": "none"}, "notes_on_the_results": {"notes": ["Without the coupling, the valence edge at H is a threefold level. With it, the edge there is fourfold, counting spins, and a twofold level lies 19 meV lower, which is the split-off energy.", "Without the coupling, the conduction edge isn't a threefold level that lies clear of the other bands, so it gets no split-off energy."]}, "run_times": {"this_property": ["r²SCAN+SOC single point with band energies (20 atoms, 32 k-points, with a search for the band edges over many further k-points): 16 s on 16 vCPUs (AMD EPYC)."]}}